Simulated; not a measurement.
{"formula": "K3TaCl2F6", "space_group": "P-3m1", "property": "effective masses", "method": {"name": "r²SCAN without spin–orbit coupling or phonons, as the bare bands' conductivity masses, averaged over each edge's carriers at 300 K", "program": "The DFT code and BoltzTraP2 26.3.1"}, "notes": ["A carrier's mass is the harmonic mean over directions.", "The distance to the next band is the least at one k-point, among the states within 0.1 eV of the edge.", "Spin–orbit coupling on its heavy atoms can change the masses markedly.", "Spin–orbit coupling splits a degenerate valence top, and can make the holes' density-of-states mass lighter.", "Values are capped at 50 mₑ. A heavier mass is only rough, and the interpolation's noise can make it far too light.", "The remaining notes are on the crystal's structure and ground state.", "The gap of a halide in r²SCAN is typically 25 to 35% too narrow, by our tests.", "With spin–orbit coupling a gap in r²SCAN is usually too narrow, so it needn't be nearer the real one than the gap without."], "caution": "Some of these results are doubtful; see the notes after them.", "structure": {"cell": {"a": 7.927, "c": 4.422}, "sites": [["K", "3e", 0.5, 0, 0], ["Ta", "1b", 0, 0, 0.5], ["Cl", "2d", "1/3", "2/3", 0.4714], ["F", "6i", 0.1144, 0.8856, 0.7452]], "relaxed_in": "r²SCAN", "starting_structure": "a calculated one from the Alexandria database"}, "values": {"electron_mass_mₑ": 15, "electron_masses_by_direction_mₑ": {"in the ab plane": "over 50", "along c": 5.1}, "electron_density_of_states_mass_mₑ": 16, "effective_density_of_conduction_states_at_300_K_per_cm3": 1.6e+21, "conduction_bottom_at": "Γ", "distance_to_the_next_conduction_band_eV": 0.03, "hole_mass_mₑ": 17, "hole_masses_by_direction_mₑ": {"in the ab plane": 38, "along c": 8.3}, "hole_density_of_states_mass_mₑ": 19, "effective_density_of_valence_states_at_300_K_per_cm3": 2.1e+21, "valence_top_at": "Γ", "distance_to_the_next_valence_band_eV": 0.0}, "ground_state": {"method": "r²SCAN", "program": "dft", "energy_above_hull_meV_per_atom": 31, "magnetic_order": "none"}, "notes_on_the_results": {"notes": ["Electrons, whose edge lies at Γ: 1300 mₑ in the ab plane and 5.09 along c, with a harmonic mean of 15.2. Their density-of-states mass, with all bands and valleys, is 15.7 mₑ. At the edge's own wavevector, the next band lies 0.14 eV higher. Among the states within 0.1 eV of the edge, that vertical distance falls to about 0.03 eV.", "Two bands meet at the valence top, to within 5 meV.", "The remaining notes are on the crystal's structure and ground state.", "The crystal's relaxation began in space group C2/m with 12 atoms in the primitive cell, and ended within 0.03 Å of the higher symmetry of space group P-3m1."], "on_the_method": {"known_error": "We have no test on bands as narrow as its electrons' and holes', whose masses depend strongly on the functional, and whose real carriers often hop as small polarons."}}, "run_times": {"this_property": ["r²SCAN single point with band energies, 2 runs (12 atoms, 36 k-points): 8 s (bands at 64 k-points) and 11 s (bands at 40 k-points) on 4 vCPUs (AMD EPYC).", "r²SCAN single point with band energies, 3 runs (12 atoms, 36 k-points): from 7 s to 13 s (both of those: bands at 320 k-points) on 16 vCPUs, summing to 29 s.", "BoltzTraP2, band interpolation and Boltzmann transport (12 atoms, 9 bands, 364 irreducible k-points): 7 s on 4 vCPUs (AMD EPYC).", "Together these used 9.5 vCPU-minutes."]}}